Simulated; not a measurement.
{"property": "adsorption energy", "adsorbate": "CCTBA", "adsorbate_name": "dicobalt hexacarbonyl tert-butylacetylene", "adsorbate_formula": "C12H10Co2O6", "surface": "α-cristobalite SiO₂(101) with 4.9 single silanols per nm²", "series": ["Adsorption of CCTBA on hydroxylated crystalline oxides, changing the oxide", "Adsorption of CCTBA on hydroxylated SiO₂, changing its form and face", "Adsorption of CCTBA on the metals, nitrides and oxides that meet in selective deposition, changing the surface", "Adsorption of CCTBA on α-cristobalite SiO₂(101), changing how the surface is ended"], "definition": "The energy of the slab with one adsorbate, less those of the relaxed clean slab and the free adsorbate, so that a negative one means binding. It has no zero-point, thermal or spin–orbit term.", "method": "Plane-wave PAW DFT in our DFT code, with a dipole correction and Gaussian smearing of 0.01 eV, extrapolated to none. r²SCAN+rVV10 relaxed the slabs at a cutoff of 570 eV with the Γ point. rev-vdW-DF2, RPBE-D3, HSE06-D3 and ωB97M-V are self-consistent single points on those structures, at 510 eV (570 for ωB97M-V). D3 is the dftd3 library's, with zero damping for RPBE and Becke–Johnson damping for HSE06. VASP 6.6.1 repeated the main single points at 600 eV, from two starts of the spins and with a free moment. The free adsorbate is in a box, at Γ, relaxed from a conformer that the learned potential OrbMol chose. Our DFT code's cutoffs are the middle of a smooth edge, and its single points have its search for lower electronic states. The slab's runs have no spin, and that with the adsorbate was tested for a magnetic state.", "slab": "The slab was cut from the bulk crystal, with two sheets of tetrahedra. Its lowest layers are held at the bulk's places, and their cut bonds are capped with H. Its top was annealed with the learned potential PET-MAD-S 1.6, and r²SCAN+rVV10 then chose among several forms. Its cell has 64 O, 32 Si and 16 H, and one adsorbate on one side, which is 0.61 per nm².", "search": "The learned potential PET-MAD with D3 and another learned potential proposed poses from 240 starts and 60 further moves. DFT took a few steps in 14 trials, and went on to relax 4. The search was for the whole molecule, and didn't look for its reactions, whose products may lie much lower. A further search with PET-MAD, from 80 more starts, let the molecule's ligands slip on its metal, and DFT's trials include its best whole poses. Starts were put in contact, so a barrier may lie between the gas and a structure here.", "known_errors": "Against 14 measured energies of small molecules on hydroxylated silica, r²SCAN+rVV10 failed our check. It missed them by 0.51 eV on average (95% of their mean), mostly binding too strongly, and changes between like cases by 0.30 eV (326%). The other methods' errors in the energies were 83% in rev-vdW-DF2, 78% in RPBE-D3, 101% in HSE06-D3 and 93% in ωB97M-V. All but one of those cases set a powder against the best site of a small patch of glass, which has deep hollows and strained Si. They leave out additions across a Si–O bond, by a rule made after the first results. On quartz, the one crystal, r²SCAN+rVV10's error was 5%. None of those adsorbates had Co. In 76 adsorptions of molecules on silicon and, less often, its oxide and nitride, mostly weak ones, the mean differences from our values corrected to CCSD(T) were 8% (0.05 eV) for r²SCAN+rVV10, 10% for rev-vdW-DF2, 12% for ωB97M-V, 15% for RPBE-D3 and 17% for HSE06-D3. In 70 random cases, two searches that were at least as thorough as this one differed by over 0.05 eV in five (by up to 1.2 eV, or about 50%), and in a sixth only one of them found a minimum with the molecule whole. So a lower structure is missed in a few per cent or more. In 25 cases, 1.3 to 2 times the area moved the energy by 0.02 eV on average (1%), and 0.19 at most. In 27 cases on nine crystalline faces, a slab half as thick again moved it by 0.01 eV on average (1%) and 0.08 at most, but on rutile TiO₂(110) the thickness moved it by up to 0.3 eV (12%).", "adsorption_energy_eV": {"r²SCAN+rVV10": -0.88, "rev-vdW-DF2": -0.73, "RPBE-D3": -0.75, "HSE06-D3": -0.89, "ωB97M-V": -0.88, "r²SCAN+rVV10 in VASP": -0.89}, "agreement": "The 5 functionals agree on the sign. They span 0.16 eV, or 18% of r²SCAN+rVV10's value.", "log10_of_the_desorption_rate_per_s": {"about": "Only an estimate, which takes the binding energy for the barrier. Its prefactor of 1e16 per second is assumed, and could be off by two or three powers of ten. Each 0.1 eV of error in the energy is about another, and r²SCAN+rVV10 mostly binds too strongly, so the true rate is probably higher, and may lie outside the range. A reaction may come first.", "150 °C": {"r²SCAN+rVV10": 6, "range_over_the_functionals": [5, 7]}, "300 °C": {"r²SCAN+rVV10": 8, "range_over_the_functionals": [8, 10]}}, "in_r²SCAN+rVV10": {"geometry": {"about": "A bond here is a distance within 0.4 Å of the sum of two covalent radii, or 0.3 Å with H.", "binding": "No atom of it is within bonding distance of the surface. It accepts 2 hydrogen bonds.", "hydrogen_bonds_ang": [{"surface O–H···O": 2.23}, {"surface O–H···O": 2.28}], "height_of_its_lowest_O_over_the_outermost_O_ang": 1.28, "its_most_changed_bonds_free_and_adsorbed_ang": {"Co–C": [[1.966, 1.978], [1.965, 1.973], [1.784, 1.776], [1.749, 1.742]]}, "largest_move_in_the_slab_but_for_H_ang": {"O": 0.15}, "shortest_distance_to_its_periodic_images_ang": 5.23}, "parts_of_the_energy_eV": {"straining_the_slab": 0.07, "straining_the_adsorbate": 0.02, "between_its_periodic_images_without_the_slab": -0.02, "joining_the_two_in_those_shapes": -0.95}, "rVV10's_term_within_the_whole_eV": -0.56, "bader_charges_e": {"net_on_the_adsorbate's_atoms": 0.0, "at_its_closest_bonds_before_and_after": {"surface H (which had bonds to 1 O)": [0.62, 0.63], "adsorbate O (which had bonds to 1 C)": [-1.19, -1.21]}}, "dipole_of_the_free_adsorbate_debye": 2.81, "shift_of_the_vacuum_level_on_adsorption_eV": -0.05, "other_relaxed_structures": [{"binding": "No atom of it is within bonding distance of the surface. It accepts 2 hydrogen bonds.", "energy_from_the_same_zero_eV": -0.85}], "structure": {"about": "In Å, from the slab's nearest atom, with z along the outward normal.", "cell_ang": [[12.857, 0.0, 0.0], [-2.052, 12.692, 0.0], [0.0, 0.0, 32.0]], "adsorbate": ["C 7.52 -1.22 2.66", "C 5.99 -1.08 2.70", "C 5.37 -2.08 1.72", "C 5.48 -1.34 4.11", "C 5.64 0.30 2.22", "C 5.64 1.05 1.11", "Co 6.29 2.13 2.59", "C 6.30 2.11 4.37", "O 6.33 2.10 5.52", "C 6.07 3.82 2.10", "O 5.93 4.91 1.78", "C 7.99 1.99 2.20", "O 9.09 1.92 1.91", "Co 4.01 1.40 2.09", "C 2.85 0.33 1.33", "O 2.04 -0.30 0.84", "C 3.42 1.36 3.78", "O 3.06 1.34 4.86", "C 3.36 2.91 1.38", "O 2.90 3.86 0.95", "H 7.80 -2.25 2.90", "H 8.00 -0.56 3.38", "H 7.91 -0.99 1.66", "H 5.73 -1.92 0.70", "H 5.64 -3.10 2.02", "H 4.29 -2.01 1.71", "H 5.88 -0.61 4.82", "H 4.39 -1.29 4.15", "H 5.79 -2.34 4.44", "H 5.89 1.02 0.06"], "nearest_atoms_of_the_slab": ["H 0.00 0.00 0.00", "H 9.03 3.09 -0.05", "H 5.23 6.19 -0.04", "O 5.83 1.35 -2.38", "H 6.23 3.45 -0.54", "O 5.31 3.45 -0.84", "O 3.05 -2.79 -0.51", "O 8.88 0.16 -0.72", "O 4.65 -0.98 -1.77", "H 3.38 -3.69 -0.43", "H 9.78 0.18 -0.35", "H 2.38 6.51 -0.40", "O 8.43 3.74 -0.44", "Si 5.03 2.76 -2.28", "Si 5.70 -0.22 -2.74", "O -0.65 0.58 -0.40", "O 2.07 -1.12 -2.22", "O 4.68 6.89 -0.42", "H 0.72 -2.95 -0.42", "O 7.17 -0.83 -2.48", "Si 3.38 -2.00 -1.89", "O 2.13 4.58 -2.38", "O 1.51 6.64 -0.79", "O 0.96 2.24 -1.77", "O 3.48 2.39 -2.47", "O 5.78 -4.29 -2.23", "O -0.19 -3.00 -0.74", "Si 2.01 3.01 -2.73"]}}, "orbital_levels_from_the_vacuum_eV": {"about": "A thin slab's edges differ from a thick crystal's, and may be those of either face. An empty level within 1.2 eV of the vacuum is left out.", "r²SCAN+rVV10": {"clean_slab_over_the_whole_zone": {"highest_filled": -8.31, "lowest_empty": -1.59}, "free_adsorbate": {"highest_filled": -6.08, "lowest_empty": -3.33}, "with_the_adsorbate_on_the_mesh": {"highest_filled": -6.2, "lowest_empty": -3.5, "shares_of_those_on_the_adsorbate": [0.99, 1.0]}}, "HSE06": {"clean_slab_over_the_whole_zone": {"highest_filled": -9.17, "lowest_empty": -1.4}, "free_adsorbate": {"highest_filled": -6.54, "lowest_empty": -2.63}, "with_the_adsorbate_on_the_mesh": {"highest_filled": -6.65, "lowest_empty": -2.79, "shares_of_those_on_the_adsorbate": [0.99, 0.99]}}}, "runs_below": "They are those on the slab with its adsorbate, and any that ran out of memory. The references' had like inputs, and are left out with their warnings. The first steps were stopped after six on purpose, which our DFT code can call a failure.", "run_times": ["relaxations with a learned potential, and not DFT (142 atoms): 75 s on one shared H100.", "search for poses with the learned potential PET-MAD-S 1.6.0 and D3, 2 runs (142 atoms): 1,681 to 2,724 s each on 16 vCPUs (AMD EPYC, Intel Xeon).", "r²SCAN+rVV10 first steps from several poses in our DFT code, 4 runs (142 atoms): 306 to 680 s each on 8 vCPUs (AMD EPYC, Intel Xeon).", "r²SCAN+rVV10 relaxation in our DFT code, 6 runs (142 atoms): 147 to 398 s each on 8 vCPUs (AMD EPYC).", "run in our DFT code that needed more memory, 2 runs: 187 to 214 s each on 8 vCPUs (AMD EPYC).", "r²SCAN+rVV10 single point in our DFT code, 2 runs (142 atoms): 232 to 259 s each on 16 vCPUs (AMD EPYC).", "rev-vdW-DF2 and RPBE single points in our DFT code (142 atoms): 65 s on 8 vCPUs (AMD EPYC).", "HSE06 single point in our DFT code (142 atoms): 26 s on one H200.", "ωB97M-V single point in our DFT code (142 atoms): 48 s on one H200."]}